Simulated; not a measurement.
{"formula": "Li2B4O7", "space_group": "I4_1cd", "property": "relaxed structure and ground state", "method": {"name": "PBE0", "program": "dft", "in_general": "The crystal is relaxed with density functional theory in a plane-wave PAW code, using PBE0, a hybrid functional with a quarter of exact exchange, with spin. DFT starts from a learned potential's guess (PET-MAD or PET-OMat) where that lies near the starting structure, and from the starting structure too where the guess goes far. A few collinear magnetic orders are tried wherever a moment survives, and the relaxation keeps the starting symmetry unless such an order lowers it. All this is at 0 K, for perfectly ordered crystals, without zero-point energy, spin–orbit coupling, a Hubbard U or long-range dispersion forces. Here r²SCAN relaxes each crystal first and searches its magnetic orders. PBE0 then relaxes it again on a coarser k-mesh, and its energy is corrected to the usual mesh by the change that r²SCAN shows between the two. In HSE06, where we tested it, that leaves an error of about 2 meV per atom in an insulator, and up to 20 in a metal. Where both functionals give a crystal no moments and a gap of over 0.15 eV, and r²SCAN shows that the coarser mesh displaces its structure, that is corrected in the same way."}, "values": {"volume_Å3_per_atom": 9.25, "density_g_per_cm3": 2.34, "formation_energy_eV_per_atom": -2.527, "band_gap_eV": 8.27, "least_direct_gap_eV": 8.33, "magnetic_order": "none"}, "structure": {"cell": {"a": 9.467, "c": 10.733}, "sites": [["Li", "16b", 0.1671, 0.1813, 0], ["B", "16b", 0.0475, 0.1136, 0.7499], ["B", "16b", 0.0794, 0.3312, 0.6168], ["O", "8a", 0, 0, 0.1734], ["O", "16b", 0.0628, 0.3464, 0.0961], ["O", "16b", 0.0746, 0.1749, 0.3194], ["O", "16b", 0.1283, 0.2214, 0.685]], "relaxed_in": "PBE0", "starting_structure": "a measured one from the Crystallography Open Database", "before_relaxation": {"space_group": "I4_1cd", "cell": {"a": 9.479, "c": 10.29}, "sites": [["Li", "16b", 0.1497, 0.1651, 0], ["B", "16b", 0.0537, 0.1125, 0.7316], ["B", "16b", 0.0861, 0.3319, 0.5999], ["O", "8a", 0, 0, 0.1492], ["O", "16b", 0.0568, 0.3438, 0.0803], ["O", "16b", 0.0671, 0.1776, 0.3054], ["O", "16b", 0.1372, 0.2183, 0.6645]]}}, "measured": ["Measured at an unlisted temperature: a = 9.479 Å and c = 10.290 Å (Muradyan et al., Kristallografiya 34, 1400, 1989; COD 1511473). The relaxed volume is 4.0% larger. In the measured cell, the relaxed fractional coordinates put every atom within 0.28 Å of its measured place."], "notes_on_the_results": {"notes": ["Relaxed Li₂B₄O₇: space group I4_1cd, 52 atoms in the primitive cell, 9.25 Å³ per atom, 2.34 g/cm³", "Neighbours: Li has 4 O (1 at 1.95, 2 at 2.00 and 1 at 2.12 Å) [LiO₄, with angles of 68 to 142°]. B1 has 4 O at 1.43 to 1.52 Å. B2 has 3 O (1 at 1.35 and 2 at 1.37 Å). O1 has 2 B at 1.43 Å (110° apart). O2 has 2 B at 1.37 and 1.52 Å (119° apart) and 2 Li at 2.00 and 2.12 Å. O3 and O4 have 2 B at 1.35 to 1.49 Å (116 to 128° apart) and 1 Li at 1.95 to 2.00 Å. The shortest Li–Li distance is 3.05 Å.", "Formation energy: −2.527 eV per atom, from bcc Li (space group Im-3m), α-rhombohedral B (space group R-3m) and O₂ molecules.", "Magnetism: no moments.", "r²SCAN had relaxed the crystal to 8.98 Å³ per atom.", "Band gap (PBE0): 8.27 eV, indirect, from the zone-boundary point k = (0, 0, 1) to Γ. The least direct gap is 8.33 eV, at Γ. On this structure r²SCAN's gap is 6.31 eV, and its least direct gap is 6.37 eV. Here k is in the reciprocal axes of the conventional cell."]}, "run_times": {"this_calculation": ["The learned potential PET-MAD, first guess at the structure, which DFT may not use (52 atoms): 11 s on 4 vCPUs (Intel Xeon).", "r²SCAN single point, 2 runs (52 atoms): 20 s (3×3×3 k-mesh, spin-polarised) and 24 s (5×5×5 k-mesh) on 16 vCPUs.", "r²SCAN single point, 2 runs (52 atoms): 10 s (2×2×2 k-mesh) and 33 s (5×5×5 k-mesh) on 4 vCPUs (Intel Xeon).", "r²SCAN relaxation (52 atoms, 3×3×3 k-mesh, 5 steps): 90 s on 4 vCPUs (Intel Xeon 6975P-C).", "PBE0 relaxation (52 atoms, 2×2×2 k-mesh, 8 steps): 3.6 min on 16 vCPUs (AMD EPYC).", "r²SCAN single point with band energies, 2 runs (52 atoms, 3×3×3 k-mesh): 18 s (bands at 12 k-points) and 22 s (bands at 37 k-points) on 16 vCPUs.", "PBE0 single point (52 atoms, 16 k-points): 39 s on 16 vCPUs (AMD EPYC).", "Together these used 1.7 vCPU-hours."]}}